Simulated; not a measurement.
{"series": "Sn on S's site in different crystals", "what_changes": "the host, in order of its band gap", "about": "These values are gathered from the members' own records, and the series may have further members that aren't given here. A pair of members is compared in the methods that have both. The methods disagree on it if two put it in opposite orders, each by more than any stated margin, and it's otherwise too close to tell if one is within that margin. Signs are counted likewise. A percentage is null where the mean size is within the margin. Agreement between methods doesn't show that they're right.", "quantities": [{"quantity": "the donor level, at which it stops being positive, in eV below the conduction-band bottom", "methods_and_checks": ["Each member is one guest atom in a supercell at one k-point, corrected for the cell's size, and usually by a larger cell in r²SCAN, which in narrow gaps has four. With VASP its structures were searched for in PBEsol and relaxed in r²SCAN, with rVV10 where that is named. The hybrids HSE06 and DD-RSH-CAM, in our DFT code, start mainly from those and from each other's, and r²SCAN's levels are set against HSE06's band edges, so the three aren't independent. Spin–orbit coupling is left out. Where an element has several sites, members may be on different ones. A value that isn't settled is left out, and the members' own records have further doubts. On 104 measured levels r²SCAN was 14% of the gap off on average, which passed our mark. It missed on 3d metals on a site and in Ge. On 105 measured levels HSE06 was 13% of the gap off on average, which passed our mark. It missed on 3d metals on a site, on interstitials and in Ge. On 98 measured levels DD-RSH-CAM was 16% of the gap off on average, which passed our mark. It missed on 3d metals on a site, on interstitials, in Ge, on single acceptors, on interstitial hydrogen and on 3d metals. The tests of the method as it's run here weren't blind: the calculation, and our rules for which values count, were refined after results on those cases had been seen, though nothing was fitted to them. In earlier blind tests against measurement, all three passed our mark on hydrogen and missed it on single donors, and r²SCAN passed it on 3d metals and missed it on single acceptors. A level in the gap is never negative, so the tally of signs says nothing here."], "members": [{"member": "PbS (Fm-3m)", "note": "It is (+4/0) in r²SCAN+rVV10. It is (+4/−2) in HSE06 and DD-RSH-CAM.", "r²SCAN+rVV10": 0.48, "HSE06": 0.42, "DD-RSH-CAM": 0.32}, {"member": "MoS2 (P6_3/mmc)", "note": "None was found in HSE06 and DD-RSH-CAM.", "r²SCAN+rVV10": 1.36}, {"member": "MoS2 (R3m)", "note": "None was found in HSE06 and DD-RSH-CAM.", "r²SCAN+rVV10": 1.35}, {"member": "Ge4Se3S (P-1)", "note": "It is (+2/0) in each method.", "r²SCAN+rVV10": 1.17, "HSE06": 1.12, "DD-RSH-CAM": 1.05}, {"member": "WS2 (P6_3/mmc)", "note": "None was found in HSE06.", "r²SCAN+rVV10": 1.52, "DD-RSH-CAM": 1.6}, {"member": "Ge4SeS3 (P-1)", "note": "It isn't settled in HSE06 and DD-RSH-CAM.", "r²SCAN+rVV10": 1.3}, {"member": "HfS2 (P-3m1)", "note": "It is (+2/0) in HSE06 and DD-RSH-CAM. It isn't settled in r²SCAN+rVV10.", "HSE06": 0.41, "DD-RSH-CAM": 0.5}, {"member": "Sb2S3 (Pnma)", "note": "It is (+2/0) in r²SCAN+rVV10 and DD-RSH-CAM. It is (+4/0) in HSE06.", "r²SCAN+rVV10": 0.96, "HSE06": 0.96, "DD-RSH-CAM": 0.95}, {"member": "CdS (F-43m)", "r²SCAN": 0.73, "HSE06": 0.68, "DD-RSH-CAM": 0.85}, {"member": "CdS (P6_3mc)", "note": "It was also given starting structures that our other runs suggested, which other members may have lacked.", "r²SCAN+rVV10": 0.9, "HSE06": 0.8, "DD-RSH-CAM": 0.99}, {"member": "Zn4SeS3 (P-43m)", "r²SCAN": 1.77, "HSE06": 1.71, "DD-RSH-CAM": 1.94}, {"member": "ZnS (F-43m)", "r²SCAN": 1.75, "HSE06": 1.71, "DD-RSH-CAM": 1.94}], "agreement": {"margin": 0.05, "all methods": {"on_each_member's_sign": {"agree": 9, "disagree": 0}, "on_each_pair's_order": {"agree": 29, "disagree": 0, "too_close_to_tell": 3}}, "r²SCAN+rVV10 against DD-RSH-CAM": {"on_each_member's_sign": {"agree": 5, "disagree": 0}, "on_each_pair's_order": {"agree": 9, "disagree": 0, "too_close_to_tell": 1}, "mean_difference": 0.024, "mean_absolute_difference_as_percent_of_the_mean_size": 9.4, "mean_absolute_difference_in_changes_between_members_as_percent_of_their_mean_size": 26.3}, "HSE06 against DD-RSH-CAM": {"on_each_member's_sign": {"agree": 8, "disagree": 0}, "on_each_pair's_order": {"agree": 25, "disagree": 0, "too_close_to_tell": 3}, "mean_difference": -0.0912, "mean_absolute_difference_as_percent_of_the_mean_size": 12.8, "mean_absolute_difference_in_changes_between_members_as_percent_of_their_mean_size": 23.4}, "r²SCAN against DD-RSH-CAM": {"on_each_member's_sign": {"agree": 3, "disagree": 0}, "on_each_pair's_order": {"agree": 2, "disagree": 0, "too_close_to_tell": 1}, "mean_difference": -0.16, "mean_absolute_difference_as_percent_of_the_mean_size": 10.1, "mean_absolute_difference_in_changes_between_members_as_percent_of_their_mean_size": 6.4}}}, {"quantity": "the acceptor level, at which it turns negative, in eV above the valence-band top", "methods_and_checks": ["Each member is one guest atom in a supercell at one k-point, corrected for the cell's size, and usually by a larger cell in r²SCAN, which in narrow gaps has four. With VASP its structures were searched for in PBEsol and relaxed in r²SCAN, with rVV10 where that is named. The hybrids HSE06 and DD-RSH-CAM, in our DFT code, start mainly from those and from each other's, and r²SCAN's levels are set against HSE06's band edges, so the three aren't independent. Spin–orbit coupling is left out. Where an element has several sites, members may be on different ones. A value that isn't settled is left out, and the members' own records have further doubts. On 104 measured levels r²SCAN was 14% of the gap off on average, which passed our mark. It missed on 3d metals on a site and in Ge. On 105 measured levels HSE06 was 13% of the gap off on average, which passed our mark. It missed on 3d metals on a site, on interstitials and in Ge. On 98 measured levels DD-RSH-CAM was 16% of the gap off on average, which passed our mark. It missed on 3d metals on a site, on interstitials, in Ge, on single acceptors, on interstitial hydrogen and on 3d metals. The tests of the method as it's run here weren't blind: the calculation, and our rules for which values count, were refined after results on those cases had been seen, though nothing was fitted to them. In earlier blind tests against measurement, all three passed our mark on hydrogen and missed it on single donors, and r²SCAN passed it on 3d metals and missed it on single acceptors. A level in the gap is never negative, so the tally of signs says nothing here."], "members": [{"member": "PbS (Fm-3m)", "note": "It is (+4/−2) in HSE06 and DD-RSH-CAM.", "r²SCAN+rVV10": 0.36, "HSE06": 0.39, "DD-RSH-CAM": 0.26}, {"member": "MoS2 (P6_3/mmc)", "r²SCAN+rVV10": 0.65, "HSE06": 0.54, "DD-RSH-CAM": 0.56}, {"member": "MoS2 (R3m)", "r²SCAN+rVV10": 0.58, "HSE06": 0.46, "DD-RSH-CAM": 0.5}, {"member": "Ge4Se3S (P-1)", "r²SCAN+rVV10": 0.72, "HSE06": 0.8, "DD-RSH-CAM": 0.8}, {"member": "WS2 (P6_3/mmc)", "r²SCAN+rVV10": 0.64, "HSE06": 0.55, "DD-RSH-CAM": 0.61}, {"member": "Ge4SeS3 (P-1)", "r²SCAN+rVV10": 0.82, "HSE06": 0.9, "DD-RSH-CAM": 0.9}, {"member": "HfS2 (P-3m1)", "note": "It isn't settled in r²SCAN+rVV10.", "HSE06": 1.78, "DD-RSH-CAM": 1.88}, {"member": "Sb2S3 (Pnma)", "note": "It is (0/−2) in each method.", "r²SCAN+rVV10": 1.42, "HSE06": 1.42, "DD-RSH-CAM": 1.42}, {"member": "CdS (F-43m)", "r²SCAN": 1.94, "HSE06": 1.96, "DD-RSH-CAM": 2.37}, {"member": "CdS (P6_3mc)", "note": "It was also given starting structures that our other runs suggested, which other members may have lacked.", "r²SCAN+rVV10": 1.87, "HSE06": 1.92, "DD-RSH-CAM": 2.32}, {"member": "Zn4SeS3 (P-43m)", "r²SCAN": 2.19, "HSE06": 2.21, "DD-RSH-CAM": 2.67}, {"member": "ZnS (F-43m)", "r²SCAN": 2.3, "HSE06": 2.32, "DD-RSH-CAM": 2.81}], "agreement": {"margin": 0.05, "all methods": {"on_each_member's_sign": {"agree": 12, "disagree": 0}, "on_each_pair's_order": {"agree": 64, "disagree": 0, "too_close_to_tell": 2}}, "DD-RSH-CAM against HSE06": {"on_each_member's_sign": {"agree": 12, "disagree": 0}, "on_each_pair's_order": {"agree": 64, "disagree": 0, "too_close_to_tell": 2}, "mean_difference": 0.154, "mean_absolute_difference_as_percent_of_the_mean_size": 13.8, "mean_absolute_difference_in_changes_between_members_as_percent_of_their_mean_size": 28.1}, "r²SCAN+rVV10 against HSE06": {"on_each_member's_sign": {"agree": 8, "disagree": 0}, "on_each_pair's_order": {"agree": 27, "disagree": 0, "too_close_to_tell": 1}, "mean_difference": 0.01, "mean_absolute_difference_as_percent_of_the_mean_size": 8.0, "mean_absolute_difference_in_changes_between_members_as_percent_of_their_mean_size": 16.6}, "r²SCAN against HSE06": {"on_each_member's_sign": {"agree": 3, "disagree": 0}, "on_each_pair's_order": {"agree": 3, "disagree": 0}, "mean_difference": -0.02, "mean_absolute_difference_as_percent_of_the_mean_size": 0.9, "mean_absolute_difference_in_changes_between_members_as_percent_of_their_mean_size": 0.0}}}, {"quantity": "formation energy from the elements at 0 K, with the Fermi level in mid-gap, in eV", "methods_and_checks": ["The guest comes from its element at 0 K, and any atom that it replaces returns to its own, so no compound limits their chemical potentials. The Fermi level is in the middle of HSE06's gap, and each method has its own lowest charge there. The elements have r²SCAN's structures and magnetic orders in each method, but for weak moments and moves worth under 0.05 eV, and any change that r²SCAN found in a larger supercell is added in each. Unless it's noted otherwise, the r²SCAN and rev-vdW-DF2 values are VASP's, shifted by our DFT code's difference from it on single points in r²SCAN. The HSE06 value comes from the same code and supercells as its levels, with no dispersion forces. The rev-vdW-DF2 value comes from single points in VASP on r²SCAN's structures and spins, at each charge within 0.5 eV of the lowest in r²SCAN. HSE06's and rev-vdW-DF2's formation energies haven't been checked against measurements."], "members": [{"member": "PbS (Fm-3m)", "r²SCAN+rVV10": 3.27, "HSE06": 3.27, "rev-vdW-DF2": 2.97}, {"member": "MoS2 (P6_3/mmc)", "r²SCAN+rVV10": 3.08, "HSE06": 3.06, "rev-vdW-DF2": 2.83}, {"member": "MoS2 (R3m)", "r²SCAN+rVV10": 3.02, "HSE06": 2.99, "rev-vdW-DF2": 2.78}, {"member": "Ge4Se3S (P-1)", "note": "The charge in mid-gap is −1 in r²SCAN+rVV10, 0 in HSE06, 0 in rev-vdW-DF2.", "r²SCAN+rVV10": 2.34, "HSE06": 2.34, "rev-vdW-DF2": 2.2}, {"member": "WS2 (P6_3/mmc)", "r²SCAN+rVV10": 3.6, "HSE06": 3.6, "rev-vdW-DF2": 3.35}, {"member": "Ge4SeS3 (P-1)", "r²SCAN+rVV10": 2.47, "rev-vdW-DF2": 2.35}, {"member": "Sb2S3 (Pnma)", "r²SCAN+rVV10": 1.56, "HSE06": 1.53, "rev-vdW-DF2": 1.46}, {"member": "CdS (F-43m)", "r²SCAN": 3.71, "HSE06": 3.8, "rev-vdW-DF2": 3.49}, {"member": "CdS (P6_3mc)", "note": "It was also given starting structures that our other runs suggested, which other members may have lacked.", "r²SCAN+rVV10": 3.77, "HSE06": 3.88, "rev-vdW-DF2": 3.27}, {"member": "Zn4SeS3 (P-43m)", "r²SCAN": 4.53, "HSE06": 4.76, "rev-vdW-DF2": 4.28}, {"member": "ZnS (F-43m)", "r²SCAN": 4.95, "HSE06": 5.19, "rev-vdW-DF2": 4.69}], "agreement": {"margin": 0.1, "all methods": {"on_each_member's_sign": {"agree": 11, "disagree": 0}, "on_each_pair's_order": {"agree": 49, "disagree": 0, "too_close_to_tell": 3}}, "HSE06 against rev-vdW-DF2": {"on_each_member's_sign": {"agree": 10, "disagree": 0}, "on_each_pair's_order": {"agree": 42, "disagree": 0, "too_close_to_tell": 3}, "mean_difference": 0.31, "mean_absolute_difference_as_percent_of_the_mean_size": 9.9, "mean_absolute_difference_in_changes_between_members_as_percent_of_their_mean_size": 18.4}, "r²SCAN+rVV10 against rev-vdW-DF2": {"on_each_member's_sign": {"agree": 8, "disagree": 0}, "on_each_pair's_order": {"agree": 26, "disagree": 0, "too_close_to_tell": 2}, "mean_difference": 0.237, "mean_absolute_difference_as_percent_of_the_mean_size": 9.0, "mean_absolute_difference_in_changes_between_members_as_percent_of_their_mean_size": 19.7}, "r²SCAN against rev-vdW-DF2": {"on_each_member's_sign": {"agree": 3, "disagree": 0}, "on_each_pair's_order": {"agree": 3, "disagree": 0}, "mean_difference": 0.243, "mean_absolute_difference_as_percent_of_the_mean_size": 5.9, "mean_absolute_difference_in_changes_between_members_as_percent_of_their_mean_size": 3.3}}}]}